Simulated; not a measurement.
{"formula": "Y2PtSi3", "space_group": "P6/mmm", "property": "electric field gradients and quadrupole couplings", "method": {"name": "r²SCAN", "program": "dft", "known_error": "These runs use's own PAW data, which differ from the ground state's."}, "notes": ["The gradients are for atoms at rest. Vzz is the tensor's principal value of largest size. A site's number counts its element's sites in the structure's order.", "Spin–orbit coupling is left out, which can move the gradients at and beside Pt. In our tests it moved some heavy elements' by next to nothing, and Bi's in Bi₂Se₃ by over half.", "We haven't compared a gradient at Pt with measurement, so the known error doesn't cover it."], "caution": "Some of these results are doubtful; see the notes after them.", "values": {"sites": {"Y1": {"Vzz_1e21_V_per_m2": 1.46, "asymmetry": 0.0}, "Y2": {"Vzz_1e21_V_per_m2": 5.89, "asymmetry": 0.49}, "Pt": {"Vzz_1e21_V_per_m2": 16.8, "asymmetry": 0.0, "Vzz_axis": "along c"}, "Si": {"Vzz_1e21_V_per_m2": -1.48, "asymmetry": 0.93}}}, "structure": {"cell": {"a": 8.099, "c": 4.12}, "sites": [["Y", "1a", 0, 0, 0], ["Y", "3f", 0.5, 0, 0], ["Pt", "2d", "1/3", "2/3", 0.5], ["Si", "6m", 0.166, 0.332, 0.5]], "relaxed_in": "r²SCAN", "starting_structure": "a calculated one from the Materials Cloud three-dimensional crystals database, as copied in the data set Massive Atomic Diversity"}, "ground_state": {"method": "r²SCAN", "program": "dft", "energy_above_hull_meV_per_atom": 0, "magnetic_order": "none"}, "notes_on_the_results": {"notes": ["By Löwdin's projections in the DFT code, Pt's d orbitals hold 9.01 electrons, and dxy + dx²−y² − (dxz + dyz)/2 − dz² is −0.14, with z along the axis of Vzz. These counts move charge from anions to cations, so they compare only between sites with like neighbours, and to about 0.03 electron. A positive imbalance makes Vzz more positive, but uneven p orbitals, which aren't counted, often outweigh it.", "The gradient at Pt is what is left of large parts that cancel.", "At Y1, Y2 and Si, a coarser mesh of k-points may change the gradient by up to a quarter, or by 0.04 × 10²¹ V/m² where it is small.", "Where the asymmetry is near 1, Vzz's sign and axis say little.", "The remaining notes are on the crystal's structure and ground state.", "The crystal's relaxation began in space group P6_3/mmc with 24 atoms in the primitive cell, and ended within 0.03 Å of the higher symmetry of space group P6/mmm.", "Learned potentials relaxed some other structures of this formula and put them higher, and DFT didn't calculate them, so one may still be lower."]}, "run_times": {"this_property": ["r²SCAN single point with electric field gradients (12 atoms, 1,024 k-points): 66 s on 4 vCPUs (Intel Xeon).", "r²SCAN single point with electric field gradients on a coarser k-mesh as a check (12 atoms, 432 k-points): 16 s on 4 vCPUs (Intel Xeon).", "r²SCAN single point (12 atoms, 432 k-points): 22 s on 4 vCPUs (AMD EPYC).", "Together these used 6.9 vCPU-minutes."]}}